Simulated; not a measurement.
{"formula": "Ba7ZnBi2O2", "space_group": "I4/mmm", "property": "Bader charges", "method": {"name": "r²SCAN+rVV10, with Bader's analysis of the density", "program": "our DFT code", "known_error": "In our tests on over 100 crystals, our DFT code's and VASP's mean charges of an element differed by 0.01 e in the median, and by about 0.3 e at most, in perchlorates, where our DFT code's match a calculation with all the electrons."}, "notes": ["Sites are numbered by element in the order of the structure's list, and are given only where an element's atoms differ by 0.05 e or more.", "A Bader charge is not an oxidation state: in a salt it's usually smaller, and in an alloy it also counts how the atoms share the space.", "Our own script averages the atoms' charges, and gives any maximum of the density on a bond between two like atoms of a non-metal or metalloid to those atoms.", "Electrons between the atoms, as in an electride, count as an atom's unless the density has a maximum there.", "The values leave out spin–orbit coupling.", "The remaining notes are on the crystal's structure and ground state.", "r²SCAN+rVV10 can give a metal moments that are too large, or that the real one lacks, and can choose the wrong order."], "caution": "The crystal's structure or ground state is in some doubt; see the notes after the results.", "structure": {"cell": {"a": 5.374, "c": 28.839}, "sites": [["Ba", "2a", 0, 0, 0], ["Ba", "4e", 0, 0, 0.1983], ["Ba", "8g", 0, 0.5, 0.0939], ["Zn", "2b", 0, 0, 0.5], ["Bi", "4e", 0, 0, 0.3215], ["O", "4e", 0, 0, 0.096]], "relaxed_in": "r²SCAN+rVV10", "starting_structure": "a calculated one from the Alexandria database"}, "values": {"mean_charges_e": {"Ba": 1.2, "Zn": -1.73, "Bi": -1.86, "O": -1.49}, "charges_of_unlike_sites_e": {"Ba1": 1.05, "Ba2": 1.31, "Ba3": 1.19}, "mean_basin_volumes_Å3": {"Ba": 30.2, "Zn": 48.4, "Bi": 61.6, "O": 16.6}}, "ground_state": {"method": "r²SCAN+rVV10", "program": "our DFT code", "energy_above_hull_meV_per_atom": 37, "magnetic_order": "ferromagnetic", "kind_of_order_is_decided_in_this_method": false}, "notes_on_the_results": {"notes": ["The remaining notes are on the crystal's structure and ground state.", "The magnetic order is undecided, since the lowest states are too close to rank with confidence.", "The ground state's bands, in r²SCAN+rVV10, touch or overlap only slightly, and that functional can close a real gap."]}, "run_times": {"this_property": ["Our DFT code, r²SCAN+rVV10 single point with Bader charges (12 atoms, 256 k-points, spin-polarised): 50 s on 16 vCPUs (AMD EPYC)."]}}